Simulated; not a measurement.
{"formula": "LaFeNi2", "space_group": "R-3m", "property": "orbital make-up of the electronic states", "method": {"name": "r²SCAN, with Löwdin's projections of the states", "program": "our DFT code", "known_error": "In our tests on 61 crystals, our DFT code and VASP agreed within 0.05 eV on a centre and 1 point on a share nine times in ten, but another choice of orbitals often changes a share by 10 to 60% of itself, and typically moves a centre by 0.1 eV, or by 0.3 for an early metal's d and 0.7 for a metal's p."}, "notes": ["Our DFT code projects the states on free atoms' orbitals, made orthogonal by Löwdin's method, and our own script averages over energy, so counts and shares are approximate.", "A shell's centre is the mean energy of the middle 80% of its filled states, over all its element's atoms, and its marks are the means around their 10% and 90% points. Its count includes its share of the bonds, so a formally empty shell has one too.", "Energies are from the Fermi level, and states are counted down to −12 eV, or −17 for La 5d. A shell may have gaps between its marks, so its centre is a mean and needn't be a level. Weight in a distant band can pull a mark far out, and the centre too.", "Densities of states are of both spins, and are converged to about 5%, except beside narrow peaks and in dips. Those at the Fermi level are averaged over about 0.1 eV, so beside a steep edge they take in its tail.", "The rest of the states lies in shells that aren't named, such as most elements' outer s, or in no orbital, as between the atoms. Most metals' empty p shells aren't projected on, so their neighbours' counts and shares take in part of that weight.", "The d shell of La is wide enough to take in part of the neighbours' states, so its weight in the filled states and at the Fermi level can be too high.", "The f shell of La is empty in the free atom, so its count is mixed in from other states, and its weight in the filled states and at the Fermi level depends much on the projection.", "The remaining notes are on the crystal's structure and ground state.", "r²SCAN puts the magnetic metals Cr, Fe and Co too low in energy beside many of their compounds, so one that has been made can seem unstable, most of all where that element is among its competing phases.", "r²SCAN can give a metal moments that are too large, or that the real one lacks, and can choose the wrong order."], "structure": {"cell": {"a": 4.101, "c": 14.698}, "sites": [["La", "3a", 0, 0, 0], ["Fe", "3b", 0, 0, 0.5], ["Ni", "6c", 0, 0, 0.1939]], "relaxed_in": "r²SCAN", "starting_structure": "a calculated one from the Alexandria database"}, "values": {"filled_shells": {"La 5d": {"electrons_per_atom": 2.3, "centre_eV": -2.28, "lower_mark_eV": -4.7, "upper_mark_eV": -0.4}, "La 4f": {"electrons_per_atom": 0.2, "centre_eV": -1.75, "lower_mark_eV": -3.5, "upper_mark_eV": -0.4}, "Fe 3d": {"electrons_per_atom": 6.6, "centre_eV": -2.93, "lower_mark_eV": -4.4, "upper_mark_eV": -0.8}, "Ni 3d": {"electrons_per_atom": 8.8, "centre_eV": -2.04, "lower_mark_eV": -3.5, "upper_mark_eV": -0.9}}, "states_at_the_fermi_level_per_eV_per_atom": 0.7, "mean_states_per_eV_per_atom_in_ranges_from_the_fermi_level": {"−1.5 to 0 eV": 1.36, "−0.3 to 0 eV": 0.73, "0 to 0.3 eV": 0.49, "0 to 1.5 eV": 0.9}, "shares_at_the_fermi_level_percent": {"Ni 3d": 32, "Fe 3d": 28, "La 5d": 22, "La 4f": 2, "the rest": 17}, "states_at_the_fermi_level_per_eV_per_atom_of_its_element": {"La 5d": 0.61, "La 4f": 0.044, "Fe 3d": 0.78, "Ni 3d": 0.45}}, "ground_state": {"method": "r²SCAN", "program": "our DFT code", "energy_above_hull_meV_per_atom": 35, "magnetic_order": "antiferromagnetic"}, "notes_on_the_results": {"notes": ["Within 1.5 eV of the Fermi level the density of states, per eV and atom and averaged over about 0.1 eV, is highest (2.78) at −1.35 eV. It stays above half of that from −2.98 to −1.12 eV, which reaches beyond those 1.5 eV. Within 1.5 eV of the Fermi level it is lowest (0.43) at +0.20 eV."]}, "run_times": {"this_property": ["Our DFT code, r²SCAN single point with density of states (8 atoms, 10×10×10 k-mesh, 19×19×19 k-mesh for the density of states, spin-polarised): 90 s on 16 vCPUs (AMD EPYC)."]}}